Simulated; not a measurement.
{"formula": "HfAu2Zn", "space_group": "P6_3/mmc", "property": "Mössbauer parameters", "of": {"nucleus": "197Au"}, "method": {"name": "r²SCAN", "program": "dft", "known_error": "Those of linear gold(I) were 11 to 38% too small, and those of square-planar gold(III) up to 1.9 mm/s off, most of all where the measured one is near zero."}, "notes": ["Spin–orbit coupling is left out, which can move the gradients at and beside Hf and Au. In our tests it moved some heavy elements' by next to nothing, and Bi's in Bi₂Se₃ by over half.", "The line was fitted to shifts from −1.47 to +2.45 mm/s, so one outside that range may be further off."], "caution": "The crystal's structure or ground state is in some doubt; see the notes after the results.", "structure": {"cell": {"a": 4.426, "c": 8.506}, "sites": [["Hf", "2c", "1/3", "2/3", 0.25], ["Au", "4f", "1/3", "2/3", 0.5877], ["Zn", "2a", 0, 0, 0]], "relaxed_in": "r²SCAN", "starting_structure": "a calculated one from the Open Quantum Materials Database"}, "values": {"sites": {"Au": {"isomer_shift_mm_per_s": null, "quadrupole_splitting_mm_per_s": -0.14, "Vzz_1e21_V_per_m2": -1.28, "asymmetry": 0, "Vzz_axis": "along c (along its bonds to Au and Hf)"}}}, "ground_state": {"method": "r²SCAN", "program": "dft", "energy_above_hull_meV_per_atom": 30, "magnetic_order": "none"}, "notes_on_the_results": {"notes": ["The parameters are for atoms at rest. Velocities are for the γ ray of 77.3 keV. The splitting has the sign of eQVzz, for the ground level's tabulated quadrupole moment Q of +547 mb (Stone, IAEA, INDC(NDS)-0833, 2021).", "At Au the isomer shift comes out as +3.81 mm/s.", "By Löwdin's projections in the DFT code, Au's d orbitals hold 9.58 electrons, and dxy + dx²−y² − (dxz + dyz)/2 − dz² is +0.04, with z along the axis of Vzz. These counts move charge from anions to cations, so they compare only between sites with like neighbours, and to about 0.03 electron. A positive imbalance makes Vzz more positive, but uneven p orbitals, which aren't counted, often outweigh it.", "The isomer shift is against a source in Pt, from the density at the nucleus by a straight line that is fitted to the measured shifts of 12 sites. It misses those by nearly a fifth of their range, so the shift isn't given as a value.", "The remaining notes are on the crystal's structure and ground state.", "Another structure of this formula, one from the Materials Project in space group Fm-3m, lies 20 meV per atom below the crystal."]}, "run_times": {"this_property": ["r²SCAN single point with electric field gradients (8 atoms, 3,610 k-points): 42 s on 4 vCPUs (Intel Xeon).", "r²SCAN single point with electric field gradients on a coarser k-mesh as a check (8 atoms, 1,800 k-points): 65 s on 4 vCPUs (Intel Xeon).", "r²SCAN single point (8 atoms, 726 k-points): 33 s on 4 vCPUs (Intel Xeon).", "Together these used 9.3 vCPU-minutes."]}}